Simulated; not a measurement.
{"formula": "Cu2GeS3", "space_group": "Cc", "property": "surface energy and band edges", "of": {"face": "(0 1 0)", "termination": "half a plane of Cu2S2, with CuGeS2 at 1.85 Å beneath it as cut"}, "method": {"name": "r²SCAN on a slab, with HSE06 for the band edges that are marked so", "program": "dft", "known_error": "In our tests on ten faces, ionisation energies were on average 0.4 eV off in HSE06 and 0.8 in r²SCAN, and up to 1.1 and 1.7 too low (MgO), and seven faces' affinities 0.3 and 0.4 eV off on average, and up to 0.9 and 1.2; the surface energy is untested."}, "notes": ["The cut leaves half of one plane on each side, and a face that ends in a whole plane can have very different values.", "The cut breaks 15.3 Cu–S (2.27 to 2.30 Å) bonds per nm², for the two new faces together.", "The slab is bare and stoichiometric. A learned potential (PET-OMat) chose its cut and starting positions, from which r²SCAN relaxed it, with its middle held. A reconstruction may have been missed.", "The remaining notes are on the crystal's structure and ground state.", "r²SCAN puts Cu's and Ag's filled d levels too high, so such a compound's gap is typically 0.6 to 1.1 eV too narrow, and can close."], "structure": {"cell": {"a": 6.423, "b": 11.212, "c": 6.443, "beta": 109.04}, "sites": [["Cu", "4a", 0, 0.0847, 0], ["Cu", "4a", 0.0039, 0.2523, 0.4994], ["Ge", "4a", 0.0199, 0.4125, 0.0187], ["S", "4a", 0.3793, 0.0823, 0.1329], ["S", "4a", 0.3806, 0.2471, 0.626], ["S", "4a", 0.3839, 0.4155, 0.1242]], "relaxed_in": "r²SCAN", "starting_structure": "a calculated one from the Materials Project", "slab": {"atoms": 36, "thickness_A": 16.8, "surface_cell": {"a": 6.42, "b": 6.44, "gamma": 109.0}}}, "values": {"surface_energy_J_per_m2": 0.55, "ionisation_energy_eV": 5.14, "electron_affinity_eV": 4.71, "ionisation_energy_hse06_eV": 5.65, "electron_affinity_hse06_eV": 4.45, "gap_at_face_eV": 0.43, "tensile_surface_stress_averaged_over_directions_N_per_m": -0.3, "outer_atoms_move_out_from_slab_middle_A": {"S": 0.29, "Cu": -0.58}}, "ground_state": {"method": "r²SCAN", "program": "dft", "energy_above_hull_meV_per_atom": 9, "magnetic_order": "none"}, "notes_on_the_results": {"notes": ["Another cut of this face gives 0.48 J/m²."]}, "run_times": {"this_property": ["The learned potential PET-OMat, screening and relaxations of candidate slabs, 5 runs (at most 128 atoms): from 33 s (1 face) to 10 min (15 faces) on 16 vCPUs (AMD EPYC), summing to 15 min.", "r²SCAN single point, 24 runs: from 22 s (24 atoms, 25 k-points, cell with vacuum) to 17 min (72 atoms, 48 k-points, cell with vacuum) on 16 vCPUs, summing to 81 min.", "r²SCAN single point, 7 runs: from 34 s (12 atoms, 150 k-points) to 63 s (12 atoms, 175 k-points) on 4 vCPUs (AMD EPYC), summing to 5.2 min.", "r²SCAN single point (120 atoms, 40 k-points, cell with vacuum): 25 min on 32 vCPUs (AMD EPYC).", "r²SCAN relaxation in a fixed cell, 6 runs (cell with vacuum): from 60 s (24 atoms, 16 k-points, 5 steps) to 7.1 min (60 atoms, 12 k-points, 5 steps) on 16 vCPUs (AMD EPYC), summing to 18 min.", "r²SCAN single point with band energies, 3 runs (bands at 20 k-points, cell with vacuum): from 1.9 min (36 atoms, 25 k-points) to 6.7 min (60 atoms, 20 k-points) on 16 vCPUs (AMD EPYC), summing to 11 min.", "r²SCAN single point with band energies, 2 runs (12 atoms, bands at 1 k-point): 12 s (80 k-points) and 30 s (100 k-points) on 4 vCPUs (AMD EPYC).", "HSE06 single point with band energies (12 atoms, 80 k-points, bands at 3 k-points): 2.2 min on 16 vCPUs (AMD EPYC).", "HSE06 single point, 3 runs (9 k-points, cell with vacuum): from 3.0 min (24 atoms) to 13 min (36 atoms) on 16 vCPUs (AMD EPYC), summing to 20 min.", "Together these used 53 vCPU-hours.", "These runs were for 8 cuts of its faces together."]}}